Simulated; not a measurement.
{"series": "A free film of tetragonal (P4₂/nmc) HfO2 with (101) faces, 6 layers of cations thick, at its crystal's own lattice, with both faces ended alike, doped with 1 × (1 La for Hf and 1 interstitial H) in the cell", "what_changes": "the ending", "about": "These values are gathered from the members' own records, and the series may have further members that aren't given here. A pair of members is compared in the methods that have both. The methods disagree on it if two put it in opposite orders, each by more than any stated margin, and it's otherwise too close to tell if one is within that margin. Signs are counted likewise. A percentage is null where the mean size is within the margin. Agreement between methods doesn't show that they're right.", "quantities": [{"quantity": "the segregation energy from the middle to the second layer, in eV for each atom of the first-named dopant", "methods_and_checks": ["Single points, in VASP unless another code is named, on r²SCAN+rVV10 structures that the learned potential PET-MAD searched, at 0 K with static nuclei. One-shot HSE06 is HSE06's energy and levels on r²SCAN+rVV10's orbitals, without self-consistency. Each member is in the lowest form that was found to keep its phase and its dopants' depth, and their sites in those needn't be alike. r²SCAN+rVV10's segregation energies, against 4 estimated from annealed surfaces (Y in ZrO2 and Al2O3, Ca in MgO and Mg in Al2O3): 143% off on average (our mark is 50%), and 3 are too large in size; 4 of 4 have the right sign. This missed our marks. Their trends across dopants, and the solution energies, are unchecked. A search with twice the effort, from another seed, found a lower form, by over 0.05 eV a cell, in 3 of 35 of the dopants' depths that keep their phase. The largest gain was 1.05 eV a cell, or 70% of their mean solution energy."], "members": [{"member": "bare", "note": "Its record lists doubts.", "r²SCAN+rVV10": -0.672, "r²SCAN": -0.667, "PBEsol": -0.739, "LDA": -0.888, "one-shot HSE06": -0.758}, {"member": "2 × (H2O taken up) on each face", "note": "The film leaves its phase with the dopants in the top layer, so no value here counts from that. The undoped film may have such a lower form too, whether or not its own record has found one, so this doesn't show that the dopants cause it.", "r²SCAN+rVV10": -0.191, "r²SCAN": -0.303, "PBEsol": -0.031, "LDA": 0.333, "one-shot HSE06": -0.323}], "agreement": {"margin": 0.03, "all methods": {"on_each_member's_sign": {"agree": 1, "disagree": 1}, "on_each_pair's_order": {"agree": 1, "disagree": 0}}, "r²SCAN against r²SCAN+rVV10": {"on_each_member's_sign": {"agree": 2, "disagree": 0}, "on_each_pair's_order": {"agree": 1, "disagree": 0}, "mean_difference": -0.0535, "mean_absolute_difference_as_percent_of_the_mean_size": 13.6, "mean_absolute_difference_in_changes_between_members_as_percent_of_their_mean_size": 24.3}, "PBEsol against r²SCAN+rVV10": {"on_each_member's_sign": {"agree": 2, "disagree": 0}, "on_each_pair's_order": {"agree": 1, "disagree": 0}, "mean_difference": 0.0465, "mean_absolute_difference_as_percent_of_the_mean_size": 26.3, "mean_absolute_difference_in_changes_between_members_as_percent_of_their_mean_size": 47.2}, "LDA against r²SCAN+rVV10": {"on_each_member's_sign": {"agree": 1, "disagree": 1}, "on_each_pair's_order": {"agree": 1, "disagree": 0}, "mean_difference": 0.154, "mean_absolute_difference_as_percent_of_the_mean_size": 85.7, "mean_absolute_difference_in_changes_between_members_as_percent_of_their_mean_size": 153.8}, "one-shot HSE06 against r²SCAN+rVV10": {"on_each_member's_sign": {"agree": 2, "disagree": 0}, "on_each_pair's_order": {"agree": 1, "disagree": 0}, "mean_difference": -0.109, "mean_absolute_difference_as_percent_of_the_mean_size": 25.3, "mean_absolute_difference_in_changes_between_members_as_percent_of_their_mean_size": 9.6}}}, {"quantity": "the solution energy in the middle, against the dopants' and the host's own compounds and free H2O at 0 K, in eV for each atom of the first-named dopant", "methods_and_checks": ["Single points, in VASP unless another code is named, on r²SCAN+rVV10 structures that the learned potential PET-MAD searched, at 0 K with static nuclei. One-shot HSE06 is HSE06's energy and levels on r²SCAN+rVV10's orbitals, without self-consistency. Each member is in the lowest form that was found to keep its phase and its dopants' depth, and their sites in those needn't be alike. r²SCAN+rVV10's segregation energies, against 4 estimated from annealed surfaces (Y in ZrO2 and Al2O3, Ca in MgO and Mg in Al2O3): 143% off on average (our mark is 50%), and 3 are too large in size; 4 of 4 have the right sign. This missed our marks. Their trends across dopants, and the solution energies, are unchecked. A search with twice the effort, from another seed, found a lower form, by over 0.05 eV a cell, in 3 of 35 of the dopants' depths that keep their phase. The largest gain was 1.05 eV a cell, or 70% of their mean solution energy."], "members": [{"member": "bare", "note": "Its record lists doubts.", "r²SCAN+rVV10": 0.443, "r²SCAN": 0.417, "PBEsol": 0.38, "LDA": 0.328, "one-shot HSE06": 0.483}, {"member": "2 × (H2O taken up) on each face", "note": "The film leaves its phase with the dopants in the top layer, so no value here counts from that. The undoped film may have such a lower form too, whether or not its own record has found one, so this doesn't show that the dopants cause it.", "r²SCAN+rVV10": 0.001, "r²SCAN": -0.052, "PBEsol": -0.03, "LDA": -0.038, "one-shot HSE06": -0.016}], "agreement": {"margin": 0.03, "all methods": {"on_each_member's_sign": {"agree": 1, "disagree": 0, "too_close_to_tell": 1}, "on_each_pair's_order": {"agree": 1, "disagree": 0}}, "r²SCAN against r²SCAN+rVV10": {"on_each_member's_sign": {"agree": 1, "disagree": 0, "too_close_to_tell": 1}, "on_each_pair's_order": {"agree": 1, "disagree": 0}, "mean_difference": -0.0395, "mean_absolute_difference_as_percent_of_the_mean_size": 17.8, "mean_absolute_difference_in_changes_between_members_as_percent_of_their_mean_size": 6.1}, "PBEsol against r²SCAN+rVV10": {"on_each_member's_sign": {"agree": 1, "disagree": 0, "too_close_to_tell": 1}, "on_each_pair's_order": {"agree": 1, "disagree": 0}, "mean_difference": -0.047, "mean_absolute_difference_as_percent_of_the_mean_size": 21.2, "mean_absolute_difference_in_changes_between_members_as_percent_of_their_mean_size": 7.2}, "LDA against r²SCAN+rVV10": {"on_each_member's_sign": {"agree": 1, "disagree": 0, "too_close_to_tell": 1}, "on_each_pair's_order": {"agree": 1, "disagree": 0}, "mean_difference": -0.077, "mean_absolute_difference_as_percent_of_the_mean_size": 34.7, "mean_absolute_difference_in_changes_between_members_as_percent_of_their_mean_size": 17.2}, "one-shot HSE06 against r²SCAN+rVV10": {"on_each_member's_sign": {"agree": 1, "disagree": 0, "too_close_to_tell": 1}, "on_each_pair's_order": {"agree": 1, "disagree": 0}, "mean_difference": 0.0115, "mean_absolute_difference_as_percent_of_the_mean_size": 12.8, "mean_absolute_difference_in_changes_between_members_as_percent_of_their_mean_size": 12.9}}}]}